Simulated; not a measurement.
{"formula": "Sr2BiAuO6", "space_group": "C2/m", "property": "elastic stiffness", "method": {"name": "r²SCAN, from the stresses under strains of about 1% with the atoms relaxed, at 0 K", "program": "dft", "known_error": "In our tests of r²SCAN on semiconductors and insulators without moments, the bulk modulus was typically 6% from the measured one (167 crystals), and the shear modulus 4%, mostly too high (57)."}, "notes": ["The constants are the independent ones, in Voigt's notation, with x along a and y in the plane of a and b.", "The first three moduli are a polycrystal's, as Hill's means of Reuss's and Voigt's bounds, and they give the sound speeds and the Debye temperature. The hydrostatic bulk modulus is a single crystal's, in the limit of zero pressure. The minimum conductivity is Cahill's estimate of what vibrations alone would carry in the same solid fully disordered, at high temperature, and isn't the crystal's.", "An elastically stable crystal can still have unstable vibrations.", "The values leave out spin–orbit coupling.", "The remaining notes are on the crystal's structure and ground state.", "In our tests on compounds of Rh, Ir, Pd, Pt or Au with oxygen or a halogen, the gap in r²SCAN was typically 30 to 50% narrower than HSE06's, which may itself be too wide."], "caution": "Some of these results are doubtful; see the notes after them.", "values": {"bulk_modulus_GPa": 105, "shear_modulus_GPa": 34.0, "young_modulus_GPa": 92.0, "poisson_ratio": 0.35, "elastically_stable": true, "elastic_constants_GPa": {"C11": 133, "C12": 57.9, "C13": 54.6, "C22": 182, "C23": 116, "C33": 232, "C44": 66.7, "C55": 17.5, "C66": 18.7, "C15": -1.1, "C25": 6.1, "C35": 28.7, "C46": 0.9}, "density_g_per_cm3": 7.43, "hydrostatic_bulk_modulus_GPa": 97.7, "bulk_modulus_bounds_GPa": [97.7, 111], "shear_modulus_bounds_GPa": [26.2, 41.8], "universal_anisotropy_index": 3.1, "bulk_over_shear_modulus": 3.07, "young_moduli_along_x_y_z_GPa": [110, 114, 118], "linear_compressibilities_along_x_y_z_per_TPa": [5.47, 2.39, 2.38], "longitudinal_sound_speed_km_per_s": 4.49, "transverse_sound_speed_km_per_s": 2.14, "mean_sound_speed_km_per_s": 2.41, "debye_temperature_K": 290, "minimum_lattice_thermal_conductivity_W_per_m_K": 0.8}, "structure": {"cell": {"a": 11.363, "b": 5.587, "c": 5.153, "beta": 112.33}, "sites": [["Sr", "4i", 0.2609, 0, 0.7898], ["Bi", "2a", 0, 0, 0], ["Au", "2d", 0, 0.5, 0.5], ["O", "4i", 0.1846, 0, 0.2775], ["O", "8j", 0.0786, 0.2607, 0.8018]], "relaxed_in": "r²SCAN", "starting_structure": "a calculated one from the Alexandria database"}, "ground_state": {"method": "r²SCAN", "program": "dft", "energy_above_hull_meV_per_atom": 38, "magnetic_order": "none"}, "notes_on_the_results": {"notes": ["The crystal is so anisotropic that its polycrystal's shear modulus, and what follows from that, is only a rough guide."]}, "run_times": {"this_property": ["r²SCAN relaxation in a fixed cell for the elastic constants, 9 runs (10 atoms, 135 k-points): from 7 s (4 steps) to 16 s (5 steps) on 16 vCPUs (AMD EPYC), summing to 99 s."]}}